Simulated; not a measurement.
{"material": "I4₁/amd Mo₂N(001) on P4/mmm FePt(001)", "family": "joints between two conductors", "design": {"substrate": "FePt", "film": "Mo2N", "fit": 1}, "method": "One abrupt interface between two stoichiometric slabs in vacuum, at 0 K, with the film strained to the substrate. Each crystal was relaxed beforehand in r²SCAN+rVV10 in VASP. The learned potential PET-MAD ranked its faces and endings, and with D3 chose the arrangement, and but for a ferromagnet set the film's thinning and inner displacements and each slab's far face, which DFT holds as they are. r²SCAN+rVV10 in our DFT code (PAW, 480 eV, dipole correction) relaxed up to 6 Å on each side of the interface, and the same atoms of each slab alone, for up to three pairs of endings. The values are those of the pair with the highest work of separation less what its two cuts cost in the potential.", "check_against_measurements": {"summary": "The works were compared with published values for 30 pairs. The 6 pairs of solid elements, whose values rest on estimated surface energies, were 0.27 J/m² off (root mean square), but the 24 of a metal on a carbide, nitride or boride, mostly measured as liquid drops and then raised by 28% (the median by which the solid metals' calculated surface energies exceed their liquids' measured surface tensions), were 1.3 J/m² too high on average, and their differences hardly beat predicting none (1.15 against 1.26 J/m²). The work functions of 41 faces, nearly all of elements, were 0.31 eV off, and 0.11 eV too low on average. Works between other compounds, and the distance, are unchecked. About a fifth of the library was added after this comparison: most of its magnets, ordered alloys and semimetals, every crystal of over 24 atoms, and those with Pr, Nd or a noble gas.", "properties": {"work of separation": {"bar": "missed, with an error in a change of 1.18 J/m², against a bar of 0.45 and 1.44 for predicting no change", "least_change_taken_as_resolved": "1.45 J/m²"}, "contact potential": {"bar": "missed, with an error in a change of 0.41 eV, against a bar of 0.30 and 0.82 for predicting no change", "least_change_taken_as_resolved": "0.45 eV"}}}, "warnings": ["Nothing tests whether the two crystals would react, or whether this interface could be grown. Other faces, endings or oxygen contents can give very different values."], "substrate": {"formula": "FePt", "space_group": "P4/mmm", "lattice_lengths_A": [2.727, 2.727, 3.709], "face": "(001)", "cells_in_the_ending": 1, "outer_planes_before_relaxing": "Fe, Pt at 1.9 Å", "bare_work_function_eV": 4.54}, "film": {"formula": "Mo2N", "space_group": "I4_1/amd", "lattice_lengths_A": [4.255, 4.255, 7.913], "face": "(001)", "cells_in_the_ending": 1, "outer_planes_before_relaxing": "Mo₂N, Mo₂N at 2.1 Å", "bare_work_function_eV": 3.68}, "fit": "2 cells of Mo₂N(001) on 5 of FePt(001), with [1-10] along [120], in 37.2 Å² and 76 atoms; the film is strained by +1.3% and +1.3% in the plane and +0.4% along its normal", "values": {"work_of_separation_J_per_m2": 3.97, "shortest_distance_across_A": 2.2, "contact_potential_eV": -0.86}, "standard_errors": {}, "definitions": {"work_of_separation_J_per_m2": "The energy to part the interface into two relaxed slabs, with the film still strained.", "shortest_distance_across_A": "The shortest distance between an atom of the substrate and one of the film.", "contact_potential_eV": "The film's work function less the substrate's, on the bare faces that join."}, "search": ["the learned potential PET-MAD, with D3's dispersion, relaxed 32 placings of 2 pairs of endings, and has a work of separation of 5.87 J/m² for this one", "FePt ends, before relaxing and in one cell of its face, in Fe, Pt at 1.9 Å", "Mo₂N ends, before relaxing and in one cell of its face, in Mo₂N, Mo₂N at 2.1 Å", "the potential has no spin, and was given Cr in place of Fe", "in the search, ferromagnetic FePt kept its bulk's structure throughout"], "other_endings": [], "bonding": "shortest distance across 2.20 Å (N–Fe, the film's atom first); contacts within 1.17 times their covalent radii and 0.7 Å of both atoms' shortest: N–Fe 10.8 per nm² at 2.20–2.31 Å, Mo–Fe 32.3 per nm² at 2.44–2.95 Å", "structure": {"cell_A": [[2.727, 5.454, 0.0], [-5.454, 2.727, 0.0], [0.0, 0.0, 38.4]], "symbols": "Pt Fe Pt Fe Pt Fe Pt Fe Pt Fe Pt Fe Pt Fe Pt Fe Pt Fe Pt Fe Pt Fe Pt Fe Pt Fe Pt Fe Pt Fe Pt Fe Pt Fe Pt Fe Pt Fe Pt Fe Mo N Mo Mo N Mo Mo N Mo Mo N Mo Mo N Mo Mo N Mo Mo N Mo Mo N Mo Mo N Mo Mo N Mo Mo N Mo Mo N Mo", "substrate_atoms": 40, "positions_from_the_learned_potential_A": [[-1.36, 4.09, 6.71], [-2.73, 2.73, 8.57], [-1.36, 4.09, 10.42], [-2.73, 2.73, 12.28], [-1.36, 4.09, 14.13], [-2.73, 2.73, 15.99], [-1.36, 4.09, 17.84], [-2.73, 2.73, 19.69], [-1.36, 6.82, 6.71], [-2.73, 5.45, 8.57], [-1.36, 6.82, 10.42], [-2.73, 5.45, 12.28], [-1.36, 6.82, 14.13], [-2.73, 5.45, 15.99], [-1.36, 6.82, 17.84], [-2.73, 5.45, 19.69], [-4.09, 4.09, 6.71], [0.0, 0.0, 8.57], [-4.09, 4.09, 10.42], [0.0, 0.0, 12.28], [-4.09, 4.09, 14.13], [0.0, 0.0, 15.99], [-4.09, 4.09, 17.84], [0.0, 0.0, 19.69], [1.36, 4.09, 6.71], [-0.0, 2.73, 8.57], [1.36, 4.09, 10.42], [-0.0, 2.73, 12.28], [1.36, 4.09, 14.13], [-0.0, 2.73, 15.99], [1.36, 4.09, 17.84], [-0.0, 2.73, 19.69], [-1.36, 1.36, 6.71], [-0.0, 5.45, 8.57], [-1.36, 1.36, 10.42], [-0.0, 5.45, 12.28], [-1.36, 1.36, 14.13], [-0.0, 5.45, 15.99], [-1.36, 1.36, 17.84], [-0.0, 5.45, 19.69], [-0.11, 6.78, 31.42], [-3.36, 3.41, 31.69], [-2.69, 8.13, 31.36], [-2.05, 6.11, 29.7], [0.03, 6.77, 29.43], [0.74, 4.75, 29.55], [-2.74, 8.14, 27.53], [-2.03, 6.08, 27.61], [0.0, 6.8, 27.37], [-3.39, 3.35, 25.76], [-0.01, 0.01, 25.49], [-0.72, 2.04, 25.51], [-2.73, 1.37, 23.71], [-3.42, 3.41, 23.73], [-0.01, 0.0, 23.44], [-1.9, 6.18, 21.69], [-0.0, 6.82, 21.36], [0.76, 4.59, 21.67], [1.26, 2.69, 31.42], [0.74, 4.78, 31.69], [-1.32, 4.04, 31.36], [-0.69, 2.02, 29.7], [-4.06, 5.41, 29.43], [-3.35, 3.39, 29.55], [-1.38, 4.05, 27.53], [-0.67, 1.99, 27.61], [-4.09, 5.44, 27.37], [0.68, 4.77, 25.76], [-1.38, 4.1, 25.51], [-2.03, 6.15, 25.51], [1.36, 2.73, 23.57], [0.67, 4.79, 23.73], [-1.37, 4.09, 23.45], [-0.84, 2.0, 21.69], [1.36, 2.73, 21.25], [-3.5, 3.58, 21.67]], "relaxed_positions_A": [[-1.36, 4.09, 6.71], [-2.73, 2.73, 8.57], [-1.36, 4.09, 10.42], [-2.73, 2.73, 12.28], [-1.36, 4.09, 14.13], [-2.72, 2.73, 15.99], [-1.36, 4.09, 17.88], [-2.61, 2.63, 19.65], [-1.36, 6.82, 6.71], [-2.73, 5.45, 8.57], [-1.36, 6.82, 10.42], [-2.73, 5.45, 12.28], [-1.36, 6.82, 14.13], [-2.73, 5.45, 15.99], [-1.39, 6.83, 17.84], [-2.79, 5.4, 19.64], [-4.09, 4.09, 6.71], [0.0, 0.0, 8.57], [-4.09, 4.09, 10.42], [0.0, 0.0, 12.28], [-4.09, 4.09, 14.13], [0.0, 0.0, 15.97], [-4.09, 4.07, 17.85], [-0.0, -0.01, 19.79], [1.36, 4.09, 6.71], [0.0, 2.73, 8.57], [1.36, 4.09, 10.42], [0.0, 2.73, 12.28], [1.36, 4.09, 14.13], [0.0, 2.73, 15.99], [1.37, 4.11, 17.85], [0.06, 2.79, 19.64], [-1.36, 1.36, 6.71], [0.0, 5.45, 8.57], [-1.36, 1.36, 10.42], [0.0, 5.45, 12.28], [-1.36, 1.36, 14.13], [-0.01, 5.45, 15.99], [-1.34, 1.35, 17.84], [-0.12, 5.55, 19.64], [-0.11, 6.8, 31.52], [-3.36, 3.44, 31.79], [-2.69, 8.16, 31.47], [-2.06, 6.14, 29.8], [0.02, 6.8, 29.54], [0.73, 4.78, 29.65], [-2.75, 8.16, 27.63], [-2.04, 6.11, 27.71], [-0.0, 6.83, 27.48], [-3.4, 3.38, 25.83], [0.0, 0.0, 25.58], [-0.7, 2.05, 25.61], [-2.73, 1.37, 23.76], [-3.4, 3.41, 23.77], [-0.0, -0.0, 23.51], [-1.94, 6.18, 21.81], [-0.0, 6.82, 21.57], [0.8, 4.64, 21.71], [1.25, 2.71, 31.52], [0.73, 4.81, 31.79], [-1.33, 4.07, 31.47], [-0.69, 2.05, 29.8], [-4.07, 5.44, 29.54], [-3.36, 3.42, 29.65], [-1.39, 4.07, 27.63], [-0.67, 2.02, 27.71], [-4.09, 5.47, 27.48], [0.66, 4.81, 25.83], [-1.36, 4.09, 25.56], [-2.02, 6.14, 25.61], [1.36, 2.73, 23.66], [0.68, 4.77, 23.77], [-1.37, 4.09, 23.47], [-0.79, 2.0, 21.81], [1.36, 2.73, 21.42], [-3.53, 3.55, 21.71]], "largest_force_eV_per_A": 0.072}, "run_times": ["structure search with the learned potential PET-MAD and D3 (76 atoms): 213 s on 16 vCPUs (AMD EPYC).", "r²SCAN+rVV10 relaxation of a slab in our DFT code, 3 runs (36 to 76 atoms): 68 to 1,246 s each on 16 vCPUs (AMD EPYC, Intel Xeon).", "r²SCAN+rVV10 single point of a slab in our DFT code, 3 runs (36 to 76 atoms): 43 to 632 s each on 16 vCPUs (Intel Xeon)."]}